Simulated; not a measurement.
{"formula": "RbPdH3", "space_group": "P6_3/mmc", "property": "relaxed structure and formation energy", "method": {"name": "r²SCAN", "program": "dft", "known_error": "On compounds other than oxides and halides in our tests, it missed measured formation enthalpies by 0.06 eV per atom and volumes by 1.6% on average. Its competing phases and elements may have used any of our builds. Put on one zero, their energies agreed within 0.13 meV per atom in nine of ten, but about one magnetic run in fifty ended in another state."}, "notes": ["A learned potential took the relaxation's first steps, and DFT finished it. No distortion of lower symmetry was looked for, except any that an order of spins or orbitals brings, so the crystal may be unstable against one.", "The hull is built from a list of measured and predicted phases of these elements, in the same method. Most of those were relaxed by a learned potential and then loosely by DFT, which in a few left the potential's cell as it was.", "In our tests the cohesive energies of 22 transition metals missed by 0.4 eV per atom on average, and a compound carries its elements' errors in proportion.", "The states at the Fermi level are averaged over about 0.1 eV.", "The formation energy leaves out zero-point energy, which matters with so much hydrogen.", "The formation energy is relative to bcc Rb, fcc Pd (ferromagnetic in r²SCAN, unlike the real metal; the moments lower that metal by about 10 meV per Pd atom) and H₂ molecules.", "Our list of phases has no other structure of this formula, so none was compared."], "structure": {"cell": {"a": 5.976, "c": 5.25}, "sites": [["Rb", "2c", "1/3", "2/3", 0.25], ["Pd", "2a", 0, 0, 0], ["H", "6h", 0.8807, 0.7614, 0.25]], "relaxed_in": "r²SCAN", "before_relaxation": {"source": "a calculated one, made by putting other elements into a structure from the Materials Project or the Crystallography Open Database and relaxing it with the learned potential PET-OMat", "space_group": "P6_3/mmc", "cell": {"a": 6.092, "c": 5.267}, "sites": [["Rb", "2c", "1/3", "2/3", 0.25], ["Pd", "2a", 0, 0, 0], ["H", "6h", 0.8831, 0.7662, 0.25]]}}, "values": {"formation_energy_eV_per_atom": -0.235, "energy_above_hull_meV_per_atom": 36, "cohesive_energy_eV_per_atom": 2.61, "band_gap_eV": 0.0, "states_at_fermi_level_per_eV_per_atom": 0.09, "unenhanced_sommerfeld_coefficient_mJ_per_K2_per_mol_of_atoms": 0.21, "density_g_per_cm3": 3.99, "volume_Å3_per_atom": 16.24, "magnetic_order": "none", "dimensions_of_bonding": 3, "is_polar": false, "nearest_neighbours_Å": {"Pd–H": 1.8, "Rb–H": 3.03}, "neighbours": {"Rb": "12 H (6 at 3.03 and 6 at 3.44 Å) [distorted RbH₁₂ anticuboctahedron]", "Pd": "6 H at 1.80 Å and 2 Pd at 2.63 Å (Pd–Pd–Pd 180°)", "H": "2 Pd at 1.80 Å (93° apart) and 4 Rb (2 at 3.03 and 2 at 3.44 Å)"}, "shortest_distances_of_other_pairs_Å": {"Rb–Pd": 3.69}, "lowest_mixture_of_other_formulas": [{"formula": "Rb2PdH6", "space_group": "Fm-3m", "share_of_atoms": 0.45, "formation_energy_eV_per_atom": -0.285, "structure_is_by_analogy": true}, {"formula": "Rb2PdH4", "space_group": "P4_2/mnm", "share_of_atoms": 0.35, "formation_energy_eV_per_atom": -0.344, "structure_is_from": "the Materials Project"}, {"formula": "PdH", "space_group": "F-43m", "share_of_atoms": 0.2, "formation_energy_eV_per_atom": -0.11, "structure_is_from": "OQMD"}], "energy_above_that_mixture_meV_per_atom": 36}, "notes_on_the_results": {"notes": ["Through its 6 H, Pd shares faces with 2 Pd. That count leaves out Rb.", "The PdH in the mixture lies 51 meV per atom below a measured form, which is in space group Fm-3m (COD 1539199).", "No moments survive from a start with parallel spins.", "It has no gap, as the valence and conduction bands overlap, by at least 0.22 eV."]}, "run_times": {"relaxation_and_ground_state": ["The learned potential PET-MAD, first guess at the structure, which DFT may not use (10 atoms): 21 s on 4 vCPUs (Intel Xeon).", "r²SCAN single point, 4 runs (10 atoms): from 6 s (80 k-points, spin-polarised) to 12 s (252 k-points, light settings) on 4 vCPUs (Intel Xeon), summing to 39 s.", "r²SCAN single point (10 atoms, 810 k-points): 5 s on 16 vCPUs (AMD EPYC).", "r²SCAN relaxation (10 atoms, 150 k-points, 6 steps): 3 s on one H100 GPU.", "r²SCAN relaxation (10 atoms, 7×7×7 k-mesh, 5 steps): 8 s on 4 vCPUs (AMD EPYC).", "r²SCAN single point with band energies, 3 runs (10 atoms, 392 k-points): from 7 s (bands at 12 k-points) to 15 s (bands at 384 k-points) on 4 vCPUs, summing to 35 s.", "Together these used 8.2 vCPU-minutes and 3 s of an H100."]}}